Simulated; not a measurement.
{"formula": "Sr4SnO6", "space_group": "R-3c", "property": "infrared spectrum", "method": {"name": "r²SCAN, from the harmonic vibrations at Γ and the Born charges", "program": "dft", "known_error": "In our tests of r²SCAN on 200 measured infrared and Raman lines of 41 crystals, half of the frequencies were within 1.6% and nine in ten within 7%, soft ones worst, but no intensity was compared with a measurement."}, "notes": ["By symmetry, the optical modes are 4A1g + 10Eg, seen in Raman spectra alone; 6A2u + 11Eu, seen in infrared spectra alone; and 5A1u + 6A2g, seen in neither.", "Only a few kinds of bond are examined in naming a mode's motion, so it may also stretch others.", "The lines are at their harmonic, transverse frequencies. Stability away from Γ wasn't calculated. Intensities are areas, averaged over directions and for a mole of the formula as it's written. A relative one has the largest as 100, and is null where symmetry forbids the line. Brackets give the direction of the field that is absorbed. Only the main shares of the kinetic energy are given.", "The values leave out spin–orbit coupling.", "The remaining notes are on the crystal's structure and ground state.", "The gap in r²SCAN is typically 20 to 30% too narrow, by our tests."], "caution": "Some of these results are doubtful; see the notes after them.", "structure": {"cell": {"a": 9.895, "c": 12.044}, "sites": [["Sr", "6a", 0, 0, 0.25], ["Sr", "18e", 0.3597, 0, 0.25], ["Sn", "6b", 0, 0, 0], ["O", "36f", 0.0275, 0.1851, 0.3987]], "relaxed_in": "r²SCAN", "starting_structure": "a calculated one from the Alexandria database"}, "values": {"infrared_active_lines": 17, "strongest_line_cm-1": 326, "its_intensity_km_per_mol": 1353, "total_intensity_km_per_mol": 6822, "highest_polar_longitudinal_frequency_cm-1": 561, "lines": [{"frequency_cm-1": 73, "symmetry": "Eg", "relative_intensity": null, "raman_active": true, "kinetic_energy": "Sr 86%"}, {"frequency_cm-1": 97, "symmetry": "Eu (⊥ c)", "relative_intensity": 10, "raman_active": false, "kinetic_energy": "Sr 76%, Sn 18%"}, {"frequency_cm-1": 107, "symmetry": "A1g", "relative_intensity": null, "raman_active": true, "kinetic_energy": "Sr 100%"}, {"frequency_cm-1": 110, "symmetry": "A2u (∥ c)", "relative_intensity": 5, "raman_active": false, "kinetic_energy": "Sr 71%, Sn 21%"}, {"frequency_cm-1": 110, "symmetry": "A2g", "relative_intensity": null, "raman_active": false, "kinetic_energy": "Sr 99%"}, {"frequency_cm-1": 111, "symmetry": "Eu (⊥ c)", "relative_intensity": 0, "raman_active": false, "kinetic_energy": "Sr 86%"}, {"frequency_cm-1": 113, "symmetry": "Eg", "relative_intensity": null, "raman_active": true, "kinetic_energy": "Sr 99%"}, {"frequency_cm-1": 126, "symmetry": "A2u (∥ c)", "relative_intensity": 4, "raman_active": false, "kinetic_energy": "Sr 91%"}, {"frequency_cm-1": 136, "symmetry": "A1u", "relative_intensity": null, "raman_active": false, "kinetic_energy": "Sr 88%"}, {"frequency_cm-1": 145, "symmetry": "Eu (⊥ c)", "relative_intensity": 0, "raman_active": false, "kinetic_energy": "Sn 49%, Sr 31%, O 19%", "motion": "shifts SnO₆ groups"}, {"frequency_cm-1": 148, "symmetry": "Eg", "relative_intensity": null, "raman_active": true, "kinetic_energy": "Sr 95%"}, {"frequency_cm-1": 162, "symmetry": "A2g", "relative_intensity": null, "raman_active": false, "kinetic_energy": "Sr 77%, O 23%"}, {"frequency_cm-1": 166, "symmetry": "Eu (⊥ c)", "relative_intensity": 50, "raman_active": false, "kinetic_energy": "Sr 65%, Sn 18%, O 17%"}, {"frequency_cm-1": 174, "symmetry": "A2g", "relative_intensity": null, "raman_active": false, "kinetic_energy": "O 76%, Sr 24%", "motion": "turns SnO₆ groups"}, {"frequency_cm-1": 176, "symmetry": "Eg", "relative_intensity": null, "raman_active": true, "kinetic_energy": "Sr 95%"}, {"frequency_cm-1": 182, "symmetry": "Eu (⊥ c)", "relative_intensity": 45, "raman_active": false, "kinetic_energy": "Sr 65%, O 24%"}, {"frequency_cm-1": 192, "symmetry": "A1u", "relative_intensity": null, "raman_active": false, "kinetic_energy": "Sn 69%, O 24%", "motion": "shifts SnO₆ groups"}, {"frequency_cm-1": 208, "symmetry": "A2u (∥ c)", "relative_intensity": 0, "raman_active": false, "kinetic_energy": "O 91%", "motion": "bends SnO₆ groups"}, {"frequency_cm-1": 210, "symmetry": "A1g", "relative_intensity": null, "raman_active": true, "kinetic_energy": "O 100%", "motion": "turns SnO₆ groups"}, {"frequency_cm-1": 229, "symmetry": "A2g", "relative_intensity": null, "raman_active": false, "kinetic_energy": "Sr 93%"}, {"frequency_cm-1": 245, "symmetry": "Eg", "relative_intensity": null, "raman_active": true, "kinetic_energy": "O 94%", "motion": "turns SnO₆ groups"}, {"frequency_cm-1": 263, "symmetry": "Eg", "relative_intensity": null, "raman_active": true, "kinetic_energy": "O 86%", "motion": "turns SnO₆ groups"}, {"frequency_cm-1": 266, "symmetry": "A2u (∥ c)", "relative_intensity": 61, "raman_active": false, "kinetic_energy": "Sr 63%, O 25%"}, {"frequency_cm-1": 273, "symmetry": "A1u", "relative_intensity": null, "raman_active": false, "kinetic_energy": "O 95%", "motion": "bends SnO₆ groups"}, {"frequency_cm-1": 279, "symmetry": "Eu (⊥ c)", "relative_intensity": 52, "raman_active": false, "kinetic_energy": "O 66%, Sn 31%", "motion": "bends SnO₆ groups"}, {"frequency_cm-1": 300, "symmetry": "Eu (⊥ c)", "relative_intensity": 0, "raman_active": false, "kinetic_energy": "O 86%", "motion": "bends SnO₆ groups"}, {"frequency_cm-1": 326, "symmetry": "A2u (∥ c)", "relative_intensity": 100, "raman_active": false, "kinetic_energy": "O 59%, Sn 37%", "motion": "bends SnO₆ groups"}, {"frequency_cm-1": 350, "symmetry": "Eg", "relative_intensity": null, "raman_active": true, "kinetic_energy": "O 99%", "motion": "bends SnO₆ groups"}, {"frequency_cm-1": 353, "symmetry": "Eu (⊥ c)", "relative_intensity": 100, "raman_active": false, "kinetic_energy": "O 84%", "motion": "bends SnO₆ groups"}, {"frequency_cm-1": 378, "symmetry": "A2g", "relative_intensity": null, "raman_active": false, "kinetic_energy": "O 94%", "motion": "bends SnO₆ groups"}, {"frequency_cm-1": 380, "symmetry": "Eg", "relative_intensity": null, "raman_active": true, "kinetic_energy": "O 99%", "motion": "bends SnO₆ groups"}, {"frequency_cm-1": 381, "symmetry": "Eu (⊥ c)", "relative_intensity": 20, "raman_active": false, "kinetic_energy": "O 89%", "motion": "bends SnO₆ groups"}, {"frequency_cm-1": 419, "symmetry": "A1u", "relative_intensity": null, "raman_active": false, "kinetic_energy": "O 78%, Sn 21%"}, {"frequency_cm-1": 432, "symmetry": "Eg", "relative_intensity": null, "raman_active": true, "kinetic_energy": "O 100%", "motion": "stretches Sn–O antisymmetrically"}, {"frequency_cm-1": 445, "symmetry": "A1g", "relative_intensity": null, "raman_active": true, "kinetic_energy": "O 100%", "motion": "bends SnO₆ groups"}, {"frequency_cm-1": 453, "symmetry": "Eu (⊥ c)", "relative_intensity": 2, "raman_active": false, "kinetic_energy": "O 95%", "motion": "stretches Sn–O antisymmetrically"}, {"frequency_cm-1": 464, "symmetry": "A2u (∥ c)", "relative_intensity": 17, "raman_active": false, "kinetic_energy": "O 93%", "motion": "stretches Sn–O antisymmetrically"}, {"frequency_cm-1": 479, "symmetry": "Eg", "relative_intensity": null, "raman_active": true, "kinetic_energy": "O 98%", "motion": "stretches Sn–O antisymmetrically"}, {"frequency_cm-1": 491, "symmetry": "Eu (⊥ c)", "relative_intensity": 39, "raman_active": false, "kinetic_energy": "O 93%", "motion": "stretches Sn–O antisymmetrically"}, {"frequency_cm-1": 513, "symmetry": "A1u", "relative_intensity": null, "raman_active": false, "kinetic_energy": "O 99%", "motion": "stretches Sn–O antisymmetrically"}, {"frequency_cm-1": 559, "symmetry": "A2g", "relative_intensity": null, "raman_active": false, "kinetic_energy": "O 99%", "motion": "stretches Sn–O symmetrically"}, {"frequency_cm-1": 569, "symmetry": "A1g", "relative_intensity": null, "raman_active": true, "kinetic_energy": "O 100%", "motion": "stretches Sn–O symmetrically"}]}, "ground_state": {"method": "r²SCAN", "program": "dft", "energy_above_hull_meV_per_atom": 25, "magnetic_order": "none"}, "notes_on_the_results": {"notes": ["The second strongest line, at 353 cm⁻¹, is 100% as strong as the strongest, so a small error could make them change places.", "The Born charges, as means over directions and each element's atoms, are 2.44 for Sr, 3.75 for Sn and −2.25 for O. A line's dipole needn't follow from the mean Born charges, since their principal values run from 1.94 to 3.28 for Sr."]}, "run_times": {"this_property": ["r²SCAN DFPT Γ-point phonons, permittivity and Born charges with their ground state (22 atoms, 32 k-points, further k-points of its own for the field's response): 44 s on 16 vCPUs (AMD EPYC)."]}}